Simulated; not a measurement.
{"material": "Ag(111) on CaO(001) (rock salt structure)", "family": "metal films on oxides and halides", "design": {"metal": "Ag(111)", "substrate": "CaO(001)"}, "interface": "Ag(111) on CaO(001) (rock salt structure)", "metal_structure": "fcc", "model": "A clean film on a clean face, at 0 K. It is strained to a common cell with at least six of its atoms to a layer, and never to a smaller one or a multiple of that, even where the two lattices match, so it usually meets the face at many different sites. The work of adhesion is the work to part them, or twice the metal's surface energy if that is less. The contact angle follows from it by the Young–Dupré equation.", "method": "r²SCAN+rVV10 with PAW at 450 eV, in the DFT code. The learned potential PET-MAD searched for the face's reconstruction and the film's placing, and DFT relaxed the lowest that it found, with the ceramic's lower half held and the film's outer layers rigid. There is no dipole correction. Each material's crystal and surface energy, and an insulator's band edges, were calculated once beforehand, and aren't among this design's timed runs.", "check_against_measurements": {"summary": "The work of adhesion was compared with published wetting, mostly read at second hand (Harding 1970, Ogino 1973, Li 1992, Gladkikh 2015, and others). Nearly all is of liquid drops, whose works were divided by 0.78, the median ratio of the liquids' measured tensions to the calculated surface energies. On 46 pairs, changes were 0.73 J/m² off, against 0.84 for predicting none, but changes of substrate alone were no better than predicting none, and Fe, Co and Ni on silica came out about 1 J/m² too low. So the least change is supported only for a change of metal. A single contact angle, fitted to all pairs, does better, at 0.60. Pairs that reacted in the laboratory were left out, though some are allowed here, such as Ti on MgO. The angle was not scored, and the height and the barrier are unchecked. Three pairs that were found later, on Y₂O₃ and BaTiO₃, were missed by 0.4 to 0.6 J/m², and leave those figures nearly as they are. Only 16 of the listed crystals were compared, so the rest are unchecked, as are films of Sb, Bi and compounds.", "properties": {"work of adhesion": {"bar": "missed, with an error in a change of 0.73 J/m² where at most 0.45 was allowed, and 73% of signs right where 80% were needed", "least_change_taken_as_resolved": "0.8 J/m²"}}, "failed": {"a work of adhesion's change between two substrates": "an error in a change of 0.68 J/m², against a bar of 0.45 and 0.60 for predicting no change"}}, "work_of_adhesion_J_per_m2": 0.74, "work_to_part_J_per_m2": 0.74, "work_to_part_before_sides_relax_J_per_m2": 0.84, "work_to_part_by_PET_MAD_J_per_m2": 0.41, "given_back_as_sides_relax_J_per_m2": {"film": 0.08, "ceramic": 0.02}, "contact_angle_degrees": 114, "metal_surface_energy_J_per_m2": 1.24, "ceramic_surface_energy_mean_of_both_faces_J_per_m2": 0.93, "first_layer_above_highest_ceramic_atom_angstrom": 2.83, "first_layer_to_nearest_ceramic_atom": {"Ag–Ca": {"least_angstrom": 3.06, "mean_angstrom": 3.2, "film_atoms": 11, "film_atoms_near_the_least": 9, "near_means_within_angstrom": 0.35}, "Ag–O": {"least_angstrom": 2.59, "mean_angstrom": 3.18, "film_atoms": 11, "film_atoms_near_the_least": 4, "near_means_within_angstrom": 0.35}}, "in_the_top_angstrom_of_a_cell_of_the_bare_face": "1 Ca and 1 O", "area_angstrom2": 80.0, "film_principal_strains": [0.0555, -0.0424], "angle_as_laid_between_film_shortest_in_plane_bond_and_face_shortest_repeat_degrees": 12.5, "k_mesh": [5, 2, 1], "electron_barrier_with_HSE06_edges_eV": 3.01, "ceramic_HSE06_gap_on_its_mesh_eV": 5.31, "barrier_range_over_the_middle_atoms_eV": 0.21, "barrier_definition": "The bulk's HSE06 conduction edge, lined up on the electrostatic potential at the slab's middle atoms, less the slab's r²SCAN+rVV10 Fermi level. The range is the span of those atoms' line-ups. That span is between single sites of a thin, relaxed slab, and isn't the mean's error. In 173 test designs the innermost atoms alone moved the mean by at most about 0.25 eV.", "bulk_HSE06_and_r2SCAN_edges_seconds_on_16_CPUs": 8, "structure_relaxed_by_PET_MAD": {"cell_angstrom": [[3.38, 3.38, 0.0], [-13.519, 10.139, 0.0], [0.0, 0.0, 28.254]], "elements": ["Ca", "Ca", "Ca", "Ca", "Ca", "Ca", "Ca", "O", "O", "O", "O", "O", "O", "O", "Ca", "Ca", "Ca", "Ca", "Ca", "Ca", "Ca", "O", "O", "O", "O", "O", "O", "O", "Ca", "Ca", "Ca", "Ca", "Ca", "Ca", "Ca", "O", "O", "O", "O", "O", "O", "O", "Ca", "Ca", "Ca", "Ca", "Ca", "Ca", "Ca", "O", "O", "O", "O", "O", "O", "O", "Ag", "Ag", "Ag", "Ag", "Ag", "Ag", "Ag", "Ag", "Ag", "Ag", "Ag", "Ag", "Ag", "Ag", "Ag", "Ag", "Ag", "Ag", "Ag", "Ag", "Ag", "Ag", "Ag", "Ag", "Ag", "Ag", "Ag", "Ag", "Ag", "Ag", "Ag", "Ag", "Ag", "Ag", "Ag", "Ag", "Ag", "Ag", "Ag", "Ag", "Ag", "Ag", "Ag", "Ag"], "positions_angstrom": [[-8.45, 11.829, 5.5], [-5.07, 8.449, 5.5], [-8.45, 8.449, 5.5], [-1.69, 5.069, 5.5], [-5.07, 5.069, 5.5], [-11.829, 11.829, 5.5], [-1.69, 1.689, 5.5], [-10.139, 13.518, 5.522], [-6.76, 10.139, 5.522], [-10.139, 10.139, 5.522], [-3.38, 6.759, 5.522], [-6.76, 6.759, 5.522], [-0.0, 3.379, 5.522], [-3.38, 3.379, 5.522], [-10.139, 10.139, 7.859], [-6.76, 6.76, 7.859], [-6.76, 10.139, 7.859], [-3.38, 3.38, 7.859], [-3.38, 6.76, 7.859], [0.0, 0.0, 7.859], [0.0, 3.38, 7.859], [-8.45, 11.829, 7.859], [-5.07, 8.45, 7.859], [-8.45, 8.45, 7.859], [-1.69, 5.07, 7.859], [-5.07, 5.07, 7.859], [1.69, 1.69, 7.859], [-1.69, 1.69, 7.859], [-8.452, 11.828, 10.272], [-5.072, 8.448, 10.27], [-8.45, 8.445, 10.272], [-1.691, 5.068, 10.271], [-5.074, 5.069, 10.272], [1.686, 1.69, 10.27], [-1.69, 1.686, 10.27], [3.383, 3.375, 10.276], [-6.766, 10.143, 10.274], [-10.139, 10.136, 10.272], [-3.377, 6.754, 10.274], [-6.761, 6.759, 10.279], [-0.006, 3.384, 10.276], [-3.384, 3.381, 10.272], [-10.144, 10.138, 12.665], [-6.762, 6.756, 12.702], [-6.76, 10.132, 12.676], [-3.381, 3.375, 12.665], [-3.386, 6.759, 12.677], [-13.523, 10.14, 12.692], [0.0, 3.375, 12.689], [-8.448, 11.823, 12.634], [-5.072, 8.447, 12.58], [-8.461, 8.457, 12.613], [-1.696, 5.071, 12.634], [-5.062, 5.059, 12.612], [-11.824, 11.822, 12.585], [-1.698, 1.696, 12.586], [-0.647, 10.778, 15.749], [-1.28, 8.027, 15.512], [-2.728, 12.86, 15.745], [-3.377, 10.129, 15.848], [-8.32, 11.685, 15.426], [-5.481, 12.229, 15.506], [-10.465, 13.829, 15.826], [-7.729, 14.475, 15.644], [-12.552, 15.917, 15.639], [-9.817, 16.56, 15.823], [-11.964, 18.708, 15.424], [-2.749, 8.538, 18.078], [-0.0, 9.149, 17.973], [-4.973, 10.762, 18.076], [-2.165, 11.346, 18.119], [-7.086, 12.85, 17.928], [-4.362, 13.509, 17.97], [-9.212, 15.008, 18.109], [-6.437, 15.595, 18.034], [-11.435, 17.212, 18.03], [-12.022, 14.439, 18.108], [-14.179, 16.563, 17.927], [-1.575, 9.786, 20.401], [-2.19, 7.021, 20.401], [-3.726, 11.937, 20.401], [-4.341, 9.172, 20.401], [-5.877, 14.088, 20.401], [-6.492, 11.322, 20.401], [-8.028, 16.239, 20.401], [-8.642, 13.473, 20.401], [-10.178, 18.389, 20.401], [-10.793, 15.624, 20.401], [-12.944, 17.775, 20.401], [-0.449, 10.913, 22.754], [-1.063, 8.148, 22.754], [-2.6, 13.064, 22.754], [-3.214, 10.298, 22.754], [-8.13, 11.835, 22.754], [-5.365, 12.449, 22.754], [-10.281, 13.985, 22.754], [-7.516, 14.6, 22.754], [-12.432, 16.136, 22.754], [-9.666, 16.751, 22.754], [-11.817, 18.901, 22.754]]}, "structure_relaxed_by_DFT": {"cell_angstrom": [[3.38, 3.38, 0.0], [-13.519, 10.139, 0.0], [0.0, 0.0, 28.254]], "elements": ["Ca", "Ca", "Ca", "Ca", "Ca", "Ca", "Ca", "O", "O", "O", "O", "O", "O", "O", "Ca", "Ca", "Ca", "Ca", "Ca", "Ca", "Ca", "O", "O", "O", "O", "O", "O", "O", "Ca", "Ca", "Ca", "Ca", "Ca", "Ca", "Ca", "O", "O", "O", "O", "O", "O", "O", "Ca", "Ca", "Ca", "Ca", "Ca", "Ca", "Ca", "O", "O", "O", "O", "O", "O", "O", "Ag", "Ag", "Ag", "Ag", "Ag", "Ag", "Ag", "Ag", "Ag", "Ag", "Ag", "Ag", "Ag", "Ag", "Ag", "Ag", "Ag", "Ag", "Ag", "Ag", "Ag", "Ag", "Ag", "Ag", "Ag", "Ag", "Ag", "Ag", "Ag", "Ag", "Ag", "Ag", "Ag", "Ag", "Ag", "Ag", "Ag", "Ag", "Ag", "Ag", "Ag", "Ag", "Ag", "Ag"], "positions_angstrom": [[-8.45, 11.829, 5.5], [-5.07, 8.449, 5.5], [-8.45, 8.449, 5.5], [-1.69, 5.069, 5.5], [-5.07, 5.069, 5.5], [-11.829, 11.829, 5.5], [-1.69, 1.689, 5.5], [-10.139, 13.518, 5.522], [-6.76, 10.139, 5.522], [-10.139, 10.139, 5.522], [-3.38, 6.759, 5.522], [-6.76, 6.759, 5.522], [0.0, 3.379, 5.522], [-3.38, 3.379, 5.522], [-10.139, 10.139, 7.859], [-6.76, 6.76, 7.859], [-6.76, 10.139, 7.859], [-3.38, 3.38, 7.859], [-3.38, 6.76, 7.859], [0.0, 0.0, 7.859], [0.0, 3.38, 7.859], [-8.45, 11.829, 7.859], [-5.07, 8.45, 7.859], [-8.45, 8.45, 7.859], [-1.69, 5.07, 7.859], [-5.07, 5.07, 7.859], [1.69, 1.69, 7.859], [-1.69, 1.69, 7.859], [-8.451, 11.829, 10.261], [-5.07, 8.449, 10.255], [-8.448, 8.447, 10.262], [-1.69, 5.068, 10.261], [-5.072, 5.071, 10.262], [1.687, 1.691, 10.256], [-1.689, 1.688, 10.256], [3.385, 3.372, 10.283], [-6.768, 10.146, 10.287], [-10.137, 10.134, 10.286], [-3.373, 6.751, 10.287], [-6.761, 6.759, 10.284], [-0.008, 3.385, 10.283], [-3.385, 3.382, 10.286], [-10.148, 10.144, 12.642], [-6.761, 6.758, 12.666], [-6.752, 10.128, 12.652], [-3.376, 3.372, 12.642], [-3.391, 6.768, 12.652], [-13.53, 10.146, 12.658], [0.007, 3.37, 12.658], [-8.446, 11.82, 12.679], [-5.072, 8.448, 12.568], [-8.467, 8.462, 12.64], [-1.699, 5.073, 12.679], [-5.058, 5.053, 12.639], [-11.822, 11.817, 12.585], [-1.702, 1.697, 12.586], [-0.666, 10.777, 15.628], [-1.303, 8.034, 15.356], [-2.742, 12.85, 15.627], [-3.395, 10.123, 15.725], [-8.337, 11.686, 15.261], [-5.486, 12.214, 15.355], [-10.477, 13.828, 15.699], [-7.75, 14.484, 15.509], [-12.554, 15.906, 15.508], [-9.829, 16.559, 15.699], [-11.972, 18.7, 15.261], [-2.743, 8.535, 17.903], [0.002, 9.144, 17.793], [-4.98, 10.772, 17.903], [-2.166, 11.348, 17.951], [-7.088, 12.85, 17.74], [-4.371, 13.518, 17.792], [-9.209, 15.009, 17.938], [-6.434, 15.593, 17.855], [-11.442, 17.221, 17.854], [-12.025, 14.445, 17.938], [-14.185, 16.567, 17.74], [-1.563, 9.791, 20.191], [-2.177, 7.026, 20.191], [-3.713, 11.942, 20.191], [-4.328, 9.177, 20.191], [-5.864, 14.093, 20.191], [-6.479, 11.327, 20.191], [-8.015, 16.243, 20.191], [-8.63, 13.478, 20.191], [-10.166, 18.394, 20.191], [-10.78, 15.629, 20.191], [-12.931, 17.78, 20.191], [-0.436, 10.918, 22.544], [-1.05, 8.152, 22.544], [-2.587, 13.068, 22.544], [-3.201, 10.303, 22.544], [-8.117, 11.839, 22.544], [-5.352, 12.454, 22.544], [-10.268, 13.99, 22.544], [-7.503, 14.605, 22.544], [-12.419, 16.141, 22.544], [-9.654, 16.756, 22.544], [-11.804, 18.906, 22.544]]}, "run_times": ["search of a film's placings with PET-MAD (100 atoms): 48 s on 16 vCPUs (Intel Xeon).", "r²SCAN+rVV10 relaxation of a slab, 5 runs (44 to 100 atoms): 48 to 279 s each on 16 vCPUs (AMD EPYC).", "r²SCAN+rVV10 levels of a slab (100 atoms): 89 s on 16 vCPUs (AMD EPYC)."]}